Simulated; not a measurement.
{"title": "an adsorbed MoO taking O from the terrace, and leaving as MoO₂, on Mo(110) with 4 O on the cell's terrace", "sort": "a metal adatom's uptake of a ligand, and its desorption", "process": "chemical etching, by neutral molecules or atoms in a vacuum, with no ions, light or solvent", "equation": "*MoO + *O → MoO₂(g)", "notation": "A star marks an atom or group that is bound to the metal, and (g) one molecule in the gas. The adatom is written with every ligand that touches it, whether or not that also touches the terrace.", "surface": "Mo(110), with one Mo adatom as *MoO, and 4 further O on the terrace in each cell (3.6 per nm²). A learned potential relaxed 240 arrangements, and DFT 3 of the lowest that have just those ligands on the adatom, a further O near it and a whole terrace. The lowest that kept those ligands and the terrace in DFT began the search for paths. But the energies count from a form that r²SCAN+rVV10 puts about 0.23 eV lower. It came from a later check, which compared the minima that DFT had already met with any new ones that a learned potential proposed and DFT relaxed, with the further O at any distance. Another may be lower still.", "series": [{"series": "A metal's adatom takes a ligand from the terrace and desorbs (the element that it takes: O; the atoms of that element that it already has: 1; its other ligands, which are O atoms: 0; the atoms of that element on the cell's terrace: 4)", "what_changes": "the metal and its face", "here": "Mo on Mo(110)"}, {"series": "A metal's adatom takes a ligand from the terrace and desorbs (the metal and its face: Mo on Mo(110); the atoms of that element that it already has: 1; its other ligands, which are O atoms: 0; the atoms of that element on the cell's terrace: 4)", "what_changes": "the element that it takes", "here": "O"}, {"series": "A metal's adatom takes a ligand from the terrace and desorbs (the metal and its face: Mo on Mo(110); the element that it takes: O; its other ligands, which are O atoms: 0; the atoms of that element on the cell's terrace: 4)", "what_changes": "the atoms of that element that it already has", "here": 1}, {"series": "A metal's adatom takes a ligand from the terrace and desorbs (the metal and its face: Mo on Mo(110); the element that it takes: O; the atoms of that element that it already has: 1; its other ligands, which are O atoms: 0)", "what_changes": "the atoms of that element on the cell's terrace", "here": 4}], "method": {"slab": "The slab was cut from the bulk crystal, with 4 atomic layers. The lowest 2 are held at the bulk's places. For this record DFT relaxed all but the 32 held atoms of the slab's 70 (Mo₆₅O₅), in a periodic cell of 10.89 by 10.89 Å at 109° (1.12 nm²) that is 22.5 Å high.", "dft": "Plane-wave PAW DFT, with a cutoff of 540 eV (around which the plane waves fade out), a 3×3 mesh of k-points centred on Γ, Gaussian smearing of 0.2 eV and a dipole correction. Each gas is one molecule in a box, at the same cutoff. Structures were converged on r²SCAN+rVV10's own forces, to 0.03 eV/Å unless a doubt says otherwise, by our optimiser, in which a learned potential only chooses the next point. Each energy is then a single point with a search for lower electronic states, magnetic ones included. The values in rev-vdW-DF2 and RPBE are such single points on r²SCAN+rVV10's structures, and not those methods' own minima or saddles. RPBE has no dispersion term, so can put a state that dispersion binds, as it does a large adsorbed molecule, far too high.", "search": "Paths were searched with the potential PET-MAD (PET-MAD-S 1.6, learned from r²SCAN without spin), with D3(BJ) added. From 2 choices of reacting atoms it relaxed 378 poses with the bonds half made, tried to climb from 6 of them to saddles, and drove the bonds from 40 other starts, and found 42 paths, repeats included. The choices were of these sorts: with O pulled along the terrace; with O pulled off the terrace. 6 of the lowest paths were then tried in DFT. Each saddle has a negative curvature in DFT, and was followed down on both sides. A lower path, or another reaction altogether, may exist. Beside those counts, a second search from 45 new starts, with another learned potential, offered DFT two further paths. The path from those searches leaves out a move of over 1 Å on the terrace. So a learned potential tried 262 hops, turns and uptakes, in search of a whole route, with any minima that the terrace's symmetry or an exchange of like atoms relates taken as one. DFT sized 3 routes, by a few steps of relaxation at new minima, and across the proposed modes of new saddles. The record gives the best that DFT then followed, with each saddle converged and followed down on both sides. Not every saddle's vibrations were calculated, and at those without, only a few directions were tested for a second negative curvature.", "zero_point_terms": "They are harmonic, from the vibrations of 7 atoms at and around the reacting bonds, with all the others held.", "warnings": "The optimiser's points go through the program's interface for dynamics, which can warn of a trajectory's energy whenever the search jumps to an unrelated structure. A real change of electronic state at a given structure shows against its single point, and is then listed as a doubt."}, "known_errors": ["This sort of step hasn't been checked against measurements. In a related check of 14 measured bonds of H, O, Cl and I atoms to metals, r²SCAN+rVV10 overbound by a mean 12% (28% in the four with a halogen), where RPBE erred by 5%.", "In 25 such steps whose site and path were searched again, from other seeds and harder, the barrier moved by a mean 0.09 eV (16%). It fell by 0.1 to 0.2 eV in four, and rose by 0.1 to 0.5 eV in six. ", "Energies are electronic ones, extrapolated to no smearing, with no zero-point, thermal or entropy terms and no spin–orbit coupling. They hold for this slab and coverage, and the slab's size wasn't varied for this case.", "The adatom stands for one that a step edge, an ion or earlier etching has supplied, and the cost of making it isn't included. Real metals often etch through a thicker reacted layer, or as dimers and trimers, which weren't calculated."], "doubts": ["The leaving molecule has an open shell, for which semilocal DFT without spin–orbit coupling is less sure. That bears only on the energies to the gas.", "Some of these results are doubtful; see the notes after them."], "reacting_bonds": {"mechanism_searched": "The adatom binds one more O, which may also stay bound to the terrace. The path ends at the adsorbed MoO₂, if that has a minimum, and the desorption is then given only as an energy.", "bonds_to_form": ["Mo65–O67"], "bonds_free_to_break_or_stay": ["Mo49–O67", "Mo52–O67", "Mo64–O67"]}, "outcome": "5 saddles were found on the path. The step's largest rise is from the surface before the step to the products apart. The barrier's saddle is that of the approach across the terrace, with the new bond's atoms still 4.1 Å apart. The new bond forms over another saddle than the barrier's, which r²SCAN+rVV10 puts at +0.55 eV from the surface before the step. At the path's end the new ligand is on 3 terrace atoms.", "values": [{"quantity": "barrier", "definition": "The energy of saddle 4 less that of the surface before the step. It's the path's largest rise from a minimum to a later saddle.", "eV": {"r²SCAN+rVV10": 0.89, "rev-vdW-DF2": 0.78, "RPBE": 0.73}, "agreement": "The slab's 2 methods with dispersion span 0.11 eV, or 12% of r²SCAN+rVV10's value.", "zero_point_term_to_add_eV": {"r²SCAN+rVV10": -0.02}}, {"quantity": "reverse barrier", "definition": "The energy of saddle 4 less that of the path's end. It's the largest such rise on the way back from the path's end, from a minimum that has the new bond, and before any clearly lower one that lacks it.", "eV": {"r²SCAN+rVV10": 0.81, "rev-vdW-DF2": 0.78, "RPBE": 0.66}, "agreement": "The slab's 2 methods with dispersion span 0.03 eV, or 4% of r²SCAN+rVV10's value.", "zero_point_term_to_add_eV": {"r²SCAN+rVV10": -0.02}}, {"quantity": "largest rise", "definition": "Each method's own largest rise from one state to a later one, between the reactants and the products, among the states that it calculated. In r²SCAN+rVV10 it's from the surface before the step to the products apart.", "eV": {"r²SCAN+rVV10": 6.68, "rev-vdW-DF2": 6.29, "RPBE": 4.77}, "agreement": "The slab's 2 methods with dispersion span 0.39 eV, or 6% of r²SCAN+rVV10's value.", "zero_point_term_to_add_eV": {"r²SCAN+rVV10": -0.03}}, {"quantity": "reaction energy", "definition": "The energy of the products apart less that of the surface before the step. It's negative where the step releases energy. The surface after is the lowest of 3 relaxed forms.", "eV": {"r²SCAN+rVV10": 6.68, "rev-vdW-DF2": 6.29, "RPBE": 4.77}, "agreement": "The slab's 2 methods with dispersion agree on the sign, and span 0.39 eV, or 6% of r²SCAN+rVV10's value. RPBE, without dispersion, has the same sign as r²SCAN+rVV10.", "zero_point_term_to_add_eV": {"r²SCAN+rVV10": -0.03}}, {"quantity": "reaction energy before anything leaves", "definition": "The energy of the path's end less that of the surface before the step. The path's end may not be the adsorbed product's lowest form.", "eV": {"r²SCAN+rVV10": 0.08, "rev-vdW-DF2": 0.0, "RPBE": 0.07}, "agreement": "The slab's 2 methods with dispersion span 0.08 eV. RPBE, without dispersion, has the same sign as r²SCAN+rVV10.", "zero_point_term_to_add_eV": {"r²SCAN+rVV10": 0.0}}, {"quantity": "desorption energy of what leaves", "definition": "The energy of the products apart less that of the path's end. It includes the surface's relaxation afterwards, and no barrier to it was searched for. The path's end may not be the adsorbed product's lowest form.", "eV": {"r²SCAN+rVV10": 6.6, "rev-vdW-DF2": 6.29, "RPBE": 4.7}, "agreement": "The slab's 2 methods with dispersion agree on the sign, and span 0.31 eV, or 5% of r²SCAN+rVV10's value. RPBE, without dispersion, has the same sign as r²SCAN+rVV10.", "zero_point_term_to_add_eV": {"r²SCAN+rVV10": -0.04}}], "rate_constants": {"about": "log₁₀ of rates in s⁻¹ over one saddle at one site, by harmonic transition-state theory. Each takes its method's energies, and r²SCAN+rVV10's quantum vibrations of the atoms that the zero-point terms cover, with those under 50 cm⁻¹ raised to that. The spread is that of the methods with dispersion. It isn't the whole error, since tunnelling, other paths, anharmonic motion and the other atoms' entropy are left out. None is given where a barrier is too low for the theory, or from a molecule that the method binds by under 3kT. They haven't been checked against measurements, and aren't rates of growth or etching.", "tables": [{"of": "From the surface before the step over saddle 4. The products lie above this saddle, so the whole step can be far slower.", "rates": [{"celsius": 25, "log10_per_second": {"r²SCAN+rVV10": -2.0, "rev-vdW-DF2": -0.2, "RPBE": 0.8}, "spread_in_decades": 1.8}, {"celsius": 250, "log10_per_second": {"r²SCAN+rVV10": 4.4, "rev-vdW-DF2": 5.5, "RPBE": 6.0}, "spread_in_decades": 1.1}, {"celsius": 600, "log10_per_second": {"r²SCAN+rVV10": 7.9, "rev-vdW-DF2": 8.5, "RPBE": 8.8}, "spread_in_decades": 0.6}]}, {"of": "Backwards from the path's end over saddle 4.", "rates": [{"celsius": 25, "log10_per_second": {"r²SCAN+rVV10": -0.5, "rev-vdW-DF2": 0.0, "RPBE": 2.2}, "spread_in_decades": 0.5}, {"celsius": 250, "log10_per_second": {"r²SCAN+rVV10": 5.4, "rev-vdW-DF2": 5.7, "RPBE": 7.0}, "spread_in_decades": 0.3}, {"celsius": 600, "log10_per_second": {"r²SCAN+rVV10": 8.6, "rev-vdW-DF2": 8.7, "RPBE": 9.5}, "spread_in_decades": 0.1}]}]}, "notes": ["In the surface after the step the other adsorbed O atoms are in the lowest arrangement that was relaxed for this record, so the energies to the gas include their rearranging.", "A separate search found no form of the adsorbed product that lies more than 0.05 eV below the path's end in r²SCAN+rVV10."], "states": {"about": "All of these are r²SCAN+rVV10's, unless a key names another method. An atom's number is its place in the cell, and a bonded neighbour is any atom within about 1.3 times the sum of the covalent radii, which at a saddle can be a mere contact. Energies count from the surface before the step, with any arriving gas far away. An imaginary wavenumber is from DFT's curvature along a direction that the optimiser's model gave, so its size is a lower limit. Atoms' moments are Hirshfeld's. Where a molecule has no bound empty level, its LUMO is a state of its box. A d band's centre is taken from 10 eV below the Fermi level to 5 eV above. The dipole is the whole cell's, and is positive where its positive end is on top.", "in_order": [{"state": "the surface before the step", "is": "a minimum", "energy_eV": 0.0, "lengths_Å": {"Mo65–O67": 5.06, "Mo49–O67": 4.36, "Mo52–O67": 2.03, "Mo64–O67": 3.12}, "bonded_neighbours_Å": {"Mo49": "11 Mo at 2.65 to 3.19", "Mo52": "O67 2.03, 10 Mo at 2.61 to 3.15", "Mo64": "10 Mo at 2.63 to 3.19", "Mo65": "O66 2.11, Mo61 2.39, Mo50 2.44, Mo49 2.82, Mo62 2.93", "O67": "Mo63 2.02, Mo52 2.03, Mo51 2.10"}, "bader_charges_e": {"Mo49": 0.0, "Mo52": 0.3, "Mo64": -0.06, "Mo65": 0.22, "O67": -1.13}, "work_function_eV": 4.36, "d_band_centres_from_the_fermi_level_eV": {"Mo49": -0.23, "Mo52": -0.44, "Mo64": -0.34, "Mo65": -0.13}, "dipole_e_Å": 0.26}, {"state": "the path's start", "is": "a minimum", "energy_eV": 0.0, "lengths_Å": {"Mo65–O67": 5.06, "Mo49–O67": 4.36, "Mo52–O67": 2.03, "Mo64–O67": 3.12}}, {"state": "saddle 1", "is": "a saddle", "energy_eV": 0.77, "lengths_Å": {"Mo65–O67": 5.06, "Mo49–O67": 4.36, "Mo52–O67": 2.03, "Mo64–O67": 3.06}, "angles_deg": {"Mo49–O67–Mo65": 165, "Mo52–O67–Mo65": 138, "Mo64–O67–Mo65": 141}, "imaginary_wavenumber_per_cm": 209, "bonded_neighbours_Å": {"Mo49": "11 Mo at 2.63 to 3.18", "Mo52": "O67 2.03, 10 Mo at 2.63 to 3.17", "Mo64": "10 Mo at 2.58 to 3.18", "Mo65": "O66 2.12, Mo61 2.39, Mo50 2.43, Mo49 2.83, Mo62 2.90", "O67": "Mo52 2.03, Mo63 2.03, Mo51 2.09"}, "bader_charges_e": {"Mo49": 0.0, "Mo52": 0.28, "Mo64": -0.05, "Mo65": 0.22, "O67": -1.13}, "work_function_eV": 4.39, "dipole_e_Å": 0.25, "other_bonds_since_the_reactants": "Mo55–O68 parted"}, {"state": "intermediate 1", "is": "a minimum", "energy_eV": 0.03, "lengths_Å": {"Mo65–O67": 5.04, "Mo49–O67": 4.36, "Mo52–O67": 2.04, "Mo64–O67": 3.09}, "other_bonds_since_the_reactants": "Mo57–O68 formed, and Mo55–O68 parted"}, {"state": "saddle 2", "is": "a saddle", "energy_eV": 0.16, "lengths_Å": {"Mo65–O67": 5.05, "Mo49–O67": 4.36, "Mo52–O67": 2.03, "Mo64–O67": 3.11}, "angles_deg": {"Mo49–O67–Mo65": 166, "Mo52–O67–Mo65": 137, "Mo64–O67–Mo65": 141}, "imaginary_wavenumber_per_cm": 146, "bonded_neighbours_Å": {"Mo49": "11 Mo at 2.57 to 3.17", "Mo52": "O67 2.03, 10 Mo at 2.66 to 3.18", "Mo64": "10 Mo at 2.58 to 3.16", "Mo65": "O66 2.12, Mo61 2.38, Mo50 2.43, Mo49 2.81, Mo62 2.92", "O67": "Mo63 2.03, Mo52 2.03, Mo51 2.08"}, "bader_charges_e": {"Mo49": 0.03, "Mo52": 0.28, "Mo64": -0.03, "Mo65": 0.22, "O67": -1.13}, "work_function_eV": 4.34, "dipole_e_Å": 0.28, "other_bonds_since_the_reactants": "Mo54–O69 and Mo57–O68 formed, and Mo55–O68 and Mo57–O69 parted"}, {"state": "intermediate 2", "is": "a minimum", "energy_eV": 0.09, "lengths_Å": {"Mo65–O67": 5.09, "Mo49–O67": 4.34, "Mo52–O67": 2.03, "Mo64–O67": 3.06}, "other_bonds_since_the_reactants": "Mo54–O69 and Mo57–O68 formed, and Mo55–O68 and Mo57–O69 parted"}, {"state": "saddle 3", "is": "a saddle", "energy_eV": 0.17, "lengths_Å": {"Mo65–O67": 5.46, "Mo49–O67": 4.06, "Mo52–O67": 2.01, "Mo64–O67": 2.51}, "angles_deg": {"Mo49–O67–Mo65": 30, "Mo52–O67–Mo65": 66, "Mo64–O67–Mo65": 48}, "imaginary_wavenumber_per_cm": 140, "bonded_neighbours_Å": {"Mo49": "11 Mo at 2.59 to 3.17", "Mo52": "O67 2.01, 10 Mo at 2.62 to 3.29", "Mo64": "O67 2.51, 10 Mo at 2.60 to 3.17", "Mo65": "O66 2.17, Mo61 2.39, Mo50 2.41, Mo49 2.80, Mo62 2.92", "O67": "Mo63 1.99, Mo52 2.01, Mo51 2.50, Mo64 2.51"}, "bader_charges_e": {"Mo49": 0.05, "Mo52": 0.28, "Mo64": 0.09, "Mo65": 0.19, "O67": -1.15}, "work_function_eV": 4.33, "dipole_e_Å": 0.28, "other_bonds_since_the_reactants": "Mo54–O69 and Mo57–O68 formed, and Mo55–O68 and Mo57–O69 parted"}, {"state": "intermediate 3", "is": "a minimum", "energy_eV": 0.06, "lengths_Å": {"Mo65–O67": 5.03, "Mo49–O67": 3.79, "Mo52–O67": 2.05, "Mo64–O67": 2.09}, "other_bonds_since_the_reactants": "Mo54–O69 and Mo57–O68 formed, and Mo51–O67, Mo55–O68 and Mo57–O69 parted"}, {"state": "saddle 4", "is": "a saddle", "energy_eV": 0.89, "lengths_Å": {"Mo65–O67": 4.12, "Mo49–O67": 2.95, "Mo52–O67": 1.95, "Mo64–O67": 1.94}, "angles_deg": {"Mo49–O67–Mo65": 43, "Mo52–O67–Mo65": 110, "Mo64–O67–Mo65": 79}, "imaginary_wavenumber_per_cm": 188, "bonded_neighbours_Å": {"Mo49": "11 Mo at 2.62 to 3.18", "Mo52": "O67 1.95, 10 Mo at 2.63 to 3.25", "Mo64": "O67 1.94, 10 Mo at 2.63 to 3.18", "Mo65": "O66 2.14, Mo50 2.41, Mo61 2.43, Mo49 2.80, Mo62 2.86", "O67": "Mo64 1.94, Mo52 1.95"}, "bader_charges_e": {"Mo49": 0.14, "Mo52": 0.35, "Mo64": 0.4, "Mo65": 0.22, "O67": -1.08}, "work_function_eV": 4.35, "dipole_e_Å": 0.27, "other_bonds_since_the_reactants": "Mo54–O69 and Mo57–O68 formed, and Mo51–O67, Mo55–O68, Mo57–O69 and Mo63–O67 parted"}, {"state": "intermediate 4", "is": "a minimum", "energy_eV": 0.29, "lengths_Å": {"Mo65–O67": 3.4, "Mo49–O67": 2.06, "Mo52–O67": 2.06, "Mo64–O67": 2.02}, "other_bonds_since_the_reactants": "Mo54–O69 and Mo57–O68 formed, and Mo51–O67, Mo55–O68, Mo57–O69 and Mo63–O67 parted"}, {"state": "saddle 5", "is": "a saddle", "energy_eV": 0.55, "lengths_Å": {"Mo65–O67": 2.71, "Mo49–O67": 2.04, "Mo52–O67": 2.56, "Mo64–O67": 2.0}, "angles_deg": {"Mo49–O67–Mo65": 68, "Mo52–O67–Mo65": 141, "Mo64–O67–Mo65": 122}, "imaginary_wavenumber_per_cm": 221, "bonded_neighbours_Å": {"Mo49": "O67 2.04, 11 Mo at 2.58 to 3.21", "Mo52": "10 Mo at 2.61 to 3.20", "Mo64": "O67 2.00, 10 Mo at 2.62 to 3.21", "Mo65": "O66 2.17, Mo61 2.41, Mo50 2.43, Mo49 2.71, Mo62 2.90", "O67": "Mo64 2.00, Mo49 2.04"}, "bader_charges_e": {"Mo49": 0.4, "Mo52": 0.02, "Mo64": 0.32, "Mo65": 0.34, "O67": -1.15}, "work_function_eV": 4.29, "dipole_e_Å": 0.31, "other_bonds_since_the_reactants": "Mo54–O69 and Mo57–O68 formed, and Mo51–O67, Mo55–O68, Mo57–O69 and Mo63–O67 parted"}, {"state": "the path's end", "is": "a minimum", "energy_eV": 0.08, "lengths_Å": {"Mo65–O67": 2.17, "Mo49–O67": 2.15, "Mo52–O67": 3.37, "Mo64–O67": 2.13}, "bonded_neighbours_Å": {"Mo49": "O67 2.15, 11 Mo at 2.56 to 3.19", "Mo52": "10 Mo at 2.60 to 3.18", "Mo64": "O67 2.13, 10 Mo at 2.65 to 3.17", "Mo65": "O67 2.17, O66 2.18, Mo50 2.40, Mo61 2.41, Mo49 2.78, Mo62 2.80", "O67": "Mo61 2.12, Mo64 2.13, Mo49 2.15, Mo65 2.17"}, "bader_charges_e": {"Mo49": 0.31, "Mo52": -0.08, "Mo64": 0.26, "Mo65": 0.47, "O67": -1.18}, "work_function_eV": 4.33, "dipole_e_Å": 0.29, "other_bonds_since_the_reactants": "Mo54–O69, Mo57–O68 and Mo61–O67 formed, and Mo51–O67, Mo55–O68, Mo57–O69 and Mo63–O67 parted"}, {"state": "the surface after the step", "is": "a minimum", "bonded_neighbours_Å": {"Mo49": "10 Mo at 2.61 to 3.12", "Mo52": "O68 2.03, 10 Mo at 2.59 to 3.18", "Mo64": "O68 2.08, 10 Mo at 2.63 to 3.17"}, "bader_charges_e": {"Mo49": -0.04, "Mo52": 0.33, "Mo64": 0.29}, "work_function_eV": 4.74, "dipole_e_Å": 0.05}, {"state": "the leaving gas", "is": "a molecule of MoO₂", "lengths_Å": {"Mo65–O67": 1.69}, "bonded_neighbours_Å": {"Mo65": "O67 1.69, O66 1.69", "O67": "Mo65 1.69"}, "bader_charges_e": {"Mo65": 1.67, "O67": -0.83}, "moments_muB": {"molecule": 2.0, "Mo65": 1.92}, "homo_lumo_gap_eV": {"r²SCAN+rVV10": 1.44}}]}, "structures": {"about": "Positions in Å of the reacting groups and the atoms that hold them, with the vacuum along +z. The minima and saddles are r²SCAN+rVV10's. The slab is periodic in its plane, so two bonded atoms may be printed a cell apart.", "the path's start": "Mo49 3.68 5.12 12.67; Mo50 2.82 7.68 12.56; Mo51 1.85 10.19 12.69; Mo52 4.55 2.55 12.69; Mo61 0.92 5.14 12.61; Mo62 -0.06 7.75 12.66; Mo63 -0.98 10.31 12.66; Mo64 1.70 2.62 12.62; Mo65 1.86 6.40 14.41; O66 1.44 8.41 13.97; O67 4.04 0.94 13.82", "saddle 1": "Mo49 3.67 5.13 12.67; Mo50 2.80 7.67 12.57; Mo51 1.82 10.21 12.70; Mo52 4.54 2.55 12.70; Mo61 0.93 5.14 12.61; Mo62 -0.06 7.74 12.67; Mo63 -1.01 10.30 12.64; Mo64 1.74 2.63 12.64; Mo65 1.84 6.41 14.42; O66 1.43 8.44 13.96; O67 4.00 0.95 13.82", "saddle 2": "Mo49 3.65 5.11 12.66; Mo50 2.81 7.66 12.56; Mo51 1.86 10.20 12.71; Mo52 4.57 2.53 12.69; Mo61 0.91 5.17 12.62; Mo62 -0.07 7.73 12.68; Mo63 -1.01 10.33 12.65; Mo64 1.73 2.63 12.61; Mo65 1.87 6.40 14.42; O66 1.45 8.43 13.96; O67 4.03 0.93 13.82", "saddle 3": "Mo49 3.67 5.14 12.64; Mo50 2.78 7.69 12.56; Mo51 1.83 10.22 12.73; Mo52 4.61 2.58 12.66; Mo61 0.94 5.15 12.61; Mo62 -0.07 7.71 12.70; Mo63 -1.04 10.25 12.64; Mo64 1.80 2.58 12.64; Mo65 1.91 6.40 14.41; O66 1.44 8.47 13.97; O67 3.60 1.25 13.78", "saddle 4": "Mo49 3.65 5.18 12.67; Mo50 2.80 7.68 12.55; Mo51 1.85 10.21 12.69; Mo52 4.64 2.50 12.67; Mo61 0.90 5.16 12.59; Mo62 -0.05 7.71 12.70; Mo63 -1.03 10.24 12.57; Mo64 1.78 2.61 12.67; Mo65 1.86 6.45 14.41; O66 1.45 8.51 13.96; O67 3.21 2.58 13.99", "saddle 5": "Mo49 3.70 5.17 12.68; Mo50 2.81 7.69 12.54; Mo51 1.80 10.22 12.72; Mo52 4.61 2.53 12.65; Mo61 0.87 5.16 12.58; Mo62 -0.02 7.67 12.72; Mo63 -1.03 10.31 12.57; Mo64 1.81 2.56 12.70; Mo65 1.95 6.35 14.38; O66 1.46 8.42 13.99; O67 2.79 3.81 13.91", "the path's end": "Mo49 3.67 5.12 12.68; Mo50 2.80 7.70 12.56; Mo51 1.82 10.21 12.72; Mo52 4.66 2.49 12.59; Mo61 0.84 5.14 12.57; Mo62 -0.01 7.69 12.70; Mo63 -1.02 10.35 12.59; Mo64 1.82 2.61 12.72; Mo65 1.85 6.41 14.35; O66 1.48 8.53 14.00; O67 2.17 4.29 13.98"}, "notes_on_the_results": {"doubts": ["By intermediate 1, Mo57–O68 formed too. The equation doesn't show that, and the energies include it."]}, "run_times": ["search for an adatom's site with the learned potential PET-MAD and D3(BJ), 2 runs (70 atoms): 266 to 304 s each on 16 vCPUs (Intel Xeon).", "r²SCAN+rVV10 relaxation, with the learned potential PET-MAD choosing the steps, 14 runs (67 to 70 atoms): 123 to 313 s each on 16 vCPUs (AMD EPYC, AMD EPYC 9755, Intel Xeon).", "r²SCAN+rVV10 single point, with a search for lower electronic states, 25 runs (67 to 70 atoms): 571 to 1,466 s each on 16 vCPUs (AMD EPYC, AMD EPYC 9755).", "r²SCAN+rVV10 relaxations of a molecule in the DFT code, from several shapes and spins (3 atoms): 402 s on 8 vCPUs (AMD EPYC).", "starts for a second search with the learned potential PET-MAD and D3(BJ), 2 runs (70 atoms): 107 to 109 s each on 8 vCPUs (AMD EPYC).", "searches for saddles and their ends with a learned potential, and not DFT, 7 runs (70 atoms): 5 to 148 s each on one shared H100.", "single points on a second search's paths with the learned potential PET-MAD and D3(BJ), 2 runs (70 atoms): 34 to 62 s each on 4 vCPUs (AMD EPYC, Intel Xeon).", "search for the step's paths with the learned potential PET-MAD and D3(BJ), 2 runs (70 atoms): 481 to 509 s each on 16 vCPUs (AMD EPYC).", "r²SCAN+rVV10 search for saddles and their ends in the DFT code, with the learned potential PET-MAD choosing the steps, 2 runs (70 atoms): 6,459 to 8,361 s each on 16 vCPUs (AMD EPYC, AMD EPYC 9755).", "relaxations with the learned potential PET-MAD and D3(BJ) (67 atoms): 262 s on 8 vCPUs (AMD EPYC).", "r²SCAN+rVV10 relaxation of a molecule in the DFT code, with the learned potential PET-MAD choosing the steps, 2 runs (3 atoms): 82 to 123 s each on 8 vCPUs (AMD EPYC).", "r²SCAN+rVV10 single point of a molecule in the DFT code, with a search for lower electronic states, 2 runs (3 atoms): 52 to 58 s each on 8 vCPUs (AMD EPYC).", "rev-vdW-DF2 single point of a molecule in the DFT code, with a search for lower electronic states (3 atoms): 32 s on 8 vCPUs (AMD EPYC).", "RPBE single point of a molecule in the DFT code, with a search for lower electronic states (3 atoms): 19 s on 8 vCPUs (AMD EPYC).", "rev-vdW-DF2 single point, with a search for lower electronic states, 2 runs (70 atoms): 633 to 753 s each on 16 vCPUs (AMD EPYC 9755).", "RPBE single point, with a search for lower electronic states, 2 runs (70 atoms): 487 to 642 s each on 16 vCPUs (AMD EPYC 9755).", "rev-vdW-DF2 single points on 3 structures in the DFT code, with a search for lower electronic states (70 atoms): 1,216 s on 16 vCPUs (AMD EPYC).", "RPBE single points on 3 structures in the DFT code, with a search for lower electronic states (70 atoms): 880 s on 16 vCPUs (AMD EPYC).", "r²SCAN+rVV10 force constants by finite differences in the DFT code, 6 runs (67 to 70 atoms): 756 to 2,848 s each on 16 vCPUs (AMD EPYC, AMD EPYC 9755).", "r²SCAN+rVV10 force constants by finite differences in the DFT code (3 atoms): 151 s on 8 vCPUs (AMD EPYC).", "relaxations with a learned potential, and not DFT (70 atoms): 1 s on one shared H100.", "r²SCAN+rVV10 rough relaxation of a proposed saddle across its mode in the DFT code, with the learned potential PET-MAD choosing the steps, 10 runs (70 atoms): 137 to 330 s each on 16 vCPUs (AMD EPYC 9755).", "r²SCAN+rVV10 rough relaxation of a proposed minimum in the DFT code, with the learned potential PET-MAD choosing the steps, 7 runs (70 atoms): 129 to 185 s each on 16 vCPUs (AMD EPYC 9755).", "rev-vdW-DF2 single points on 6 structures in the DFT code, with a search for lower electronic states (70 atoms): 3,651 s on 16 vCPUs (AMD EPYC 9755).", "RPBE single points on 6 structures in the DFT code, with a search for lower electronic states (70 atoms): 2,267 s on 16 vCPUs (Intel Xeon 6975P-C)."]}